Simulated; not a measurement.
{"formula": "HfS", "space_group": "I4_1md", "property": "band gap under pressure", "method": {"name": "r²SCAN, from cells of slightly less and more volume with the shape and atoms relaxed, at 0 K", "program": "dft", "known_error": "In our tests of r²SCAN on nine mostly stiff crystals without moments, the gap's dE/d ln V was on average 1.0 eV from the measured one and its dE/dP 7 meV per GPa, though a soft crystal's error per GPa can be many times that."}, "notes": ["The remaining notes are on the crystal's structure and ground state.", "With spin–orbit coupling a gap in r²SCAN is usually too narrow, so it needn't be nearer the real one than the gap without."], "caution": "Some of these results are doubtful; see the notes after them.", "values": {"gap_slope_with_pressure_meV_per_GPa": -7.1, "gap_slope_with_log_volume_eV": 1.14, "least_direct_gap_slope_with_log_volume_eV": 1.09, "hydrostatic_bulk_modulus_GPa": 161}, "structure": {"cell": {"a": 3.398, "c": 11.848}, "sites": [["Hf", "4a", 0, 0, 0], ["S", "4a", 0, 0, 0.4166]], "relaxed_in": "r²SCAN", "starting_structure": "a calculated one from the Alexandria database"}, "ground_state": {"method": "r²SCAN", "program": "dft", "energy_above_hull_meV_per_atom": 26, "band_gap_eV": 0.15, "band_gap_with_spin_orbit_eV": 0.0, "magnetic_order": "none"}, "notes_on_the_results": {"notes": ["With 1% less and more volume (steps of 0.01 in ln V), and the shape and atoms relaxed, the pressure changes by +1.64 and −1.57 GPa, which is a bulk modulus of 161 GPa. Each 1% of volume changes a by 0.31% and c by 0.37%.", "The r²SCAN gap changes by −12 meV when squeezed and by +11 meV when stretched, so dE/d ln V is 1.14 eV and dE/dP is −7.1 meV per GPa.", "The least direct gap changes by −11 meV when squeezed and by +11 meV when stretched, so its dE/d ln V is 1.09 eV and its dE/dP is −6.8 meV per GPa.", "Spin–orbit coupling closes the gap in r²SCAN, so these values, which leave it out, may be far off.", "The remaining notes are on the crystal's structure and ground state.", "The crystal lies 26 meV per atom above another structure of this formula, one from the Materials Project in space group P-6m2.", "In r²SCAN, a gap as narrow as this crystal's is often half the real one, or less."]}, "run_times": {"this_property": ["r²SCAN relaxation in a fixed cell, 5 runs (4 atoms, 512 k-points): from 8 s (1 step) to 11 s (3 steps) on 4 vCPUs (AMD EPYC), summing to 47 s.", "r²SCAN single point with band energies, 3 runs (4 atoms, 400 k-points, bands at 176 k-points): 11 to 12 s each on 4 vCPUs (AMD EPYC), summing to 35 s.", "Together these used 5.5 vCPU-minutes."]}}